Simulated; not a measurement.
{"material": "amorphous Zr₀.₈Mg₀.₂O₁.₈ on 4H-SiC", "family": "amorphous insulators on GaN and silicon carbide", "design": {"channel": "4H-SiC", "host": "Zr", "guest": "Mg", "share": 0.2, "nitrogen": 0}, "what": "one cell of amorphous Zr₀.₈Mg₀.₂O₁.₈", "formula": "Mg7Zr28O63", "method": "Quenched from the melt with the learned potential PET-MAD, which also gave the vibrations, and relaxed with its cell in r²SCAN (our DFT code). The gap with vibrations is from one snapshot, so its difference from the gap at rest is noisy. A gap is at Γ. It passes over one filled level for every 20 anions, and up to as many empty ones that are spread over fewer than ten atoms. The optical permittivity is from r²SCAN in VASP.", "check_against_measurements": {"summary": "Barriers for holes were compared with 18 photoemission values from three groups, mostly of simple oxides on GaN. A change of insulator within one group's values was 0.63 eV off, against 1.03 eV for predicting no change, but among the metal oxides alone it was hardly better than predicting no change. Barriers for electrons failed the same check (1.6 eV off, no better than no change), and oxynitrides, the interface's own dipole and the other properties are unchecked.", "properties": {"barrier for holes": {"bar": "missed, with an error in a change of 0.63 eV, where 0.5 was allowed and predicting no change gives 1.03", "least_change_taken_as_resolved": "0.65 eV"}}, "failed": {"barrier for electrons": "an error in a change of 1.63 eV, against a bar of 0.50 and 1.60 for predicting no change"}}, "known_limit": "Against 12 measured cases on GaN and SiC, ten of this method's conduction edges were within about 0.8 eV, as often high as low. MgO's was about 3 eV too low, and that of an oxide of Al and Ti 1.5 eV too high. So a change in the barrier for electrons between insulators was no better than predicting none.", "caveats": ["By our own rule, a cell is partly crystallised if its cations' strongest Bragg peak is over half a perfect crystal's. Glassy ones have 0.15 to 0.4 of it, and some lie between.", "The hybrid's gaps of these glasses can miss those of real films by about 2 eV either way. Silica's is 9.9 eV against a measured 8.9 (Afanas'ev and Stesmans, 2000), and MgO's barriers on GaN are 2.3 eV for holes and 0.1 for electrons, against a measured 1.2 and 2.8 (Supardan and colleagues, 2019)."], "quench_ps": 14.4, "partly_crystallised": false, "density_g_cm3": 4.83, "optical_permittivity_zz": 4.182, "gap_ev": {"r2scan": 4.254, "hse06": 5.34, "dielectric_dependent_pbe0": 6.002, "dielectric_dependent_pbe0_with_vibrations": 5.959}, "cations": {"Mg": {"anions_around": 4.857, "median_bond_angstrom": 2.037}, "Zr": {"anions_around": 6.25, "median_bond_angstrom": 2.119}}, "largest_force_left_ev_angstrom": 0.019, "structure_from_learned_potential": {"lattice_angstrom": [[10.9, 0.0, 0.0], [0.0, 10.9, 0.0], [0.0, 0.0, 10.9]], "sites_fractional": [["O", 0.1895, 0.6788, 0.4759], ["O", 0.0186, 0.5828, 0.2917], ["O", 0.5307, 0.1717, 0.4791], ["O", 0.2193, 0.4708, 0.0372], ["Mg", 0.6096, 0.4003, 0.0816], ["Zr", 0.065, 0.8372, 0.0126], ["O", 0.5195, 0.8596, 0.4818], ["Zr", 0.2999, 0.5095, 0.4173], ["Zr", 0.5091, 0.3173, 0.6043], ["O", 0.2903, 0.6242, 0.2775], ["O", 0.2803, 0.1364, 0.4418], ["Zr", 0.9918, 0.3449, 0.4452], ["O", 0.4596, 0.4254, 0.772], ["O", 0.2882, 0.238, 0.9761], ["O", 0.8133, 0.0025, 0.1115], ["Mg", 0.0817, 0.4456, 0.9001], ["O", 0.7718, 0.8759, 0.4552], ["O", 0.72, 0.0634, 0.3184], ["Zr", 0.9177, 0.4822, 0.1921], ["Zr", 0.9419, 0.1541, 0.1148], ["O", 0.972, 0.5233, 0.0209], ["O", 0.9129, 0.781, 0.9232], ["Zr", 0.3946, 0.2134, 0.3277], ["O", 0.6097, 0.5863, 0.3294], ["Zr", 0.3549, 0.7881, 0.558], ["Zr", 0.3283, 0.611, 0.092], ["Zr", 0.7021, 0.2025, 0.8761], ["O", 0.8095, 0.3113, 0.7838], ["Mg", 0.6262, 0.7068, 0.7296], ["O", 0.3935, 0.59, 0.5645], ["O", 0.3119, 0.9696, 0.0035], ["O", 0.4959, 0.5359, 0.1001], ["O", 0.7226, 0.8551, 0.7644], ["Mg", 0.1287, 0.0382, 0.3714], ["Zr", 0.6152, 0.6838, 0.1504], ["Zr", 0.867, 0.9158, 0.2893], ["Zr", 0.6475, 0.1168, 0.1549], ["O", 0.4559, 0.7813, 0.1482], ["Zr", 0.9144, 0.1457, 0.6727], ["O", 0.0593, 0.2497, 0.9992], ["O", 0.5824, 0.2928, 0.234], ["Zr", 0.7578, 0.9153, 0.9361], ["Zr", 0.4127, 0.2524, 0.8458], ["Zr", 0.8307, 0.61, 0.9313], ["Zr", 0.355, 0.9372, 0.1725], ["O", 0.9497, 0.5288, 0.7836], ["O", 0.2948, 0.371, 0.274], ["O", 0.9762, 0.0823, 0.2773], ["O", 0.259, 0.1437, 0.202], ["O", 0.5671, 0.1973, 0.7428], ["O", 0.8673, 0.2963, 0.5675], ["O", 0.9743, 0.8075, 0.1768], ["O", 0.1968, 0.7565, 0.1108], ["O", 0.0508, 0.0169, 0.0408], ["O", 0.9415, 0.5088, 0.5365], ["Zr", 0.8426, 0.8454, 0.6214], ["Mg", 0.3329, 0.8546, 0.8547], ["O", 0.2514, 0.9399, 0.5948], ["O", 0.0589, 0.1765, 0.518], ["Zr", 0.3529, 0.5833, 0.7614], ["O", 0.8369, 0.0724, 0.8534], ["O", 0.2414, 0.8997, 0.3106], ["O", 0.4534, 0.766, 0.7208], ["O", 0.1923, 0.4907, 0.7612], ["O", 0.7745, 0.2417, 0.0699], ["O", 0.0166, 0.8723, 0.3982], ["O", 0.6562, 0.4199, 0.5557], ["O", 0.4843, 0.0607, 0.2348], ["O", 0.6876, 0.7442, 0.9885], ["O", 0.7064, 0.559, 0.8075], ["O", 0.4514, 0.3828, 0.4327], ["O", 0.9868, 0.7358, 0.6491], ["O", 0.3493, 0.6794, 0.9195], ["O", 0.3356, 0.274, 0.6535], ["O", 0.7205, 0.7892, 0.2529], ["O", 0.1538, 0.4311, 0.4977], ["Zr", 0.0901, 0.5859, 0.6275], ["Zr", 0.6408, 0.4166, 0.3687], ["O", 0.7473, 0.5309, 0.1003], ["O", 0.0234, 0.3231, 0.2259], ["O", 0.1497, 0.9025, 0.8541], ["O", 0.0907, 0.163, 0.7597], ["Zr", 0.2256, 0.1301, 0.6219], ["O", 0.2273, 0.7179, 0.699], ["Zr", 0.1745, 0.0941, 0.9158], ["Zr", 0.8099, 0.4721, 0.6643], ["Zr", 0.6349, 0.0178, 0.4764], ["Mg", 0.1111, 0.8612, 0.6844], ["O", 0.7539, 0.0565, 0.6062], ["O", 0.6217, 0.0358, 0.982], ["O", 0.7355, 0.6722, 0.5894], ["O", 0.552, 0.2737, 0.9726], ["Mg", 0.6615, 0.7306, 0.4305], ["O", 0.9762, 0.9736, 0.6491], ["O", 0.8222, 0.3942, 0.3355], ["Zr", 0.1975, 0.308, 0.1303], ["Zr", 0.1202, 0.7467, 0.3024], ["O", 0.322, 0.0876, 0.7908]]}, "structure_after_r2scan": {"lattice_angstrom": [[10.985, 0.12, -0.03], [0.12, 10.521, 0.033], [-0.03, 0.033, 11.103]], "sites_fractional": [["O", 0.1943, 0.6787, 0.4767], ["O", 0.0343, 0.5691, 0.3019], ["O", 0.5335, 0.1764, 0.4799], ["O", 0.2225, 0.4792, 0.0461], ["Mg", 0.6172, 0.3945, 0.0816], ["Zr", 0.0663, 0.8312, 0.0136], ["O", 0.521, 0.8552, 0.4857], ["Zr", 0.2953, 0.5082, 0.4196], ["Zr", 0.5034, 0.3325, 0.6063], ["O", 0.2977, 0.6277, 0.2803], ["O", 0.2804, 0.1397, 0.4417], ["Zr", 0.9923, 0.3528, 0.4428], ["O", 0.4593, 0.4272, 0.7744], ["O", 0.2802, 0.2465, 0.9664], ["O", 0.8126, 0.999, 0.1102], ["Mg", 0.0796, 0.4368, 0.9023], ["O", 0.7741, 0.8685, 0.4526], ["O", 0.7223, 0.063, 0.3162], ["Zr", 0.9224, 0.4912, 0.1925], ["Zr", 0.9383, 0.1569, 0.1132], ["O", 0.9764, 0.5277, 0.0228], ["O", 0.9134, 0.7788, 0.927], ["Zr", 0.3958, 0.2117, 0.3307], ["O", 0.6122, 0.5808, 0.3257], ["Zr", 0.3541, 0.7859, 0.5579], ["Zr", 0.3361, 0.618, 0.0966], ["Zr", 0.6965, 0.2053, 0.8733], ["O", 0.805, 0.3087, 0.7753], ["Mg", 0.6225, 0.7084, 0.7266], ["O", 0.394, 0.5802, 0.571], ["O", 0.3115, 0.9806, 0.0026], ["O", 0.5011, 0.5349, 0.1003], ["O", 0.7267, 0.851, 0.7637], ["Mg", 0.1178, 0.0352, 0.3846], ["Zr", 0.6178, 0.6839, 0.1482], ["Zr", 0.8675, 0.911, 0.2884], ["Zr", 0.6446, 0.11, 0.1533], ["O", 0.4592, 0.786, 0.1476], ["Zr", 0.9092, 0.1514, 0.6736], ["O", 0.0568, 0.2543, 0.9973], ["O", 0.5834, 0.2891, 0.2324], ["Zr", 0.7601, 0.9137, 0.9332], ["Zr", 0.4103, 0.2466, 0.8428], ["Zr", 0.8289, 0.605, 0.929], ["Zr", 0.3446, 0.943, 0.1719], ["O", 0.9489, 0.5205, 0.7835], ["O", 0.284, 0.3693, 0.2803], ["O", 0.976, 0.0803, 0.2717], ["O", 0.2725, 0.1433, 0.1945], ["O", 0.5658, 0.1987, 0.7401], ["O", 0.8679, 0.3019, 0.5619], ["O", 0.9791, 0.7967, 0.1784], ["O", 0.2059, 0.7716, 0.1187], ["O", 0.05, 0.0163, 0.0392], ["O", 0.9435, 0.5165, 0.5362], ["Zr", 0.8418, 0.8472, 0.6201], ["Mg", 0.3383, 0.8717, 0.8555], ["O", 0.2446, 0.941, 0.5933], ["O", 0.0575, 0.1739, 0.513], ["Zr", 0.349, 0.5874, 0.7704], ["O", 0.8354, 0.0729, 0.851], ["O", 0.2398, 0.905, 0.3165], ["O", 0.4484, 0.7687, 0.7226], ["O", 0.1929, 0.4873, 0.7721], ["O", 0.768, 0.2446, 0.0658], ["O", 0.0143, 0.8688, 0.3994], ["O", 0.6564, 0.4188, 0.5531], ["O", 0.4883, 0.0517, 0.2395], ["O", 0.6867, 0.7434, 0.9871], ["O", 0.7059, 0.5575, 0.8058], ["O", 0.4514, 0.3858, 0.4287], ["O", 0.986, 0.7336, 0.655], ["O", 0.3454, 0.6876, 0.9235], ["O", 0.3359, 0.2745, 0.6554], ["O", 0.7271, 0.7823, 0.2516], ["O", 0.155, 0.4258, 0.5076], ["Zr", 0.0914, 0.5792, 0.6348], ["Zr", 0.6448, 0.4068, 0.3692], ["O", 0.7519, 0.5293, 0.096], ["O", 0.0221, 0.3222, 0.2164], ["O", 0.1482, 0.8985, 0.8582], ["O", 0.0869, 0.1713, 0.7556], ["Zr", 0.2215, 0.1356, 0.6182], ["O", 0.2251, 0.7144, 0.6947], ["Zr", 0.1678, 0.0979, 0.9119], ["Zr", 0.8085, 0.4786, 0.6585], ["Zr", 0.6356, 0.0167, 0.4717], ["Mg", 0.1094, 0.8611, 0.6902], ["O", 0.7547, 0.0542, 0.601], ["O", 0.622, 0.035, 0.9787], ["O", 0.7338, 0.6659, 0.5905], ["O", 0.5465, 0.2754, 0.9691], ["Mg", 0.6634, 0.7236, 0.4295], ["O", 0.9741, 0.9742, 0.6524], ["O", 0.8261, 0.3992, 0.3313], ["Zr", 0.1978, 0.3103, 0.1291], ["Zr", 0.1261, 0.747, 0.3042], ["O", 0.3173, 0.0795, 0.7886]]}, "run_times": ["r²SCAN and HSE06 on the channel's crystal in our DFT code (8 atoms): 8 s on 16 vCPUs (Intel Xeon).", "melt, quench and vibrations of the glass with PET-MAD, 6 runs (98 atoms): 1,348 to 2,539 s each on 4 vCPUs (AMD EPYC).", "r²SCAN relaxation of the glass in our DFT code, 6 runs (98 atoms): 128 to 372 s each on 16 vCPUs (AMD EPYC, Intel Xeon).", "levels of the glass in our DFT code, once with HSE06 and twice with dielectric-dependent PBE0, 6 runs (98 atoms): 221 to 658 s each on 16 vCPUs (AMD EPYC, Intel Xeon).", "melt and quench of the insulator on the channel with PET-MAD, 10 runs (278 atoms): 1,064 to 1,774 s each on 16 vCPUs (AMD EPYC).", "r²SCAN relaxation of the stack in our DFT code, 10 runs (374 atoms): 166 to 396 s each on 16 vCPUs (AMD EPYC, Intel Xeon)."]}